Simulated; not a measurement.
{"formula": "CaIr2As2", "space_group": "P4/nmm", "property": "optical response and colour of a metal", "method": {"name": "r²SCAN", "program": "dft", "known_error": "In our tests on 21 metals, its reflectance near 633 nm missed the measured one by 4 percentage points in the median, but by 19 to 28 in copper, TiN and AuAl₂, and in an earlier test by 38 in VN."}, "notes": ["The spectrum is that of independent particles, without local fields or spin–orbit coupling. The free electrons' damping isn't calculated, but taken as 0.1 eV. The transitions between bands are smeared by 0.1 eV, and their lifetimes, which would smooth peaks and dips, are left out.", "A reflectance is a flat surface's at normal incidence, and the colour is that of its mirror reflection in daylight. They and ε are means over polarisations. The film is free-standing and has that mean ε, and the sunlight is AM1.5G. The sphere is far smaller than the wavelength, and a value for a range is a mean over photon energy.", "The lowest plasmon is taken as the first energy at which ε₁ rises through zero with an ε₂ under 2, or under 5 if that zero is sharp. The strongest peak of energy loss can lie far higher. Over 8 eV ε₁ often grazes zero, so the plasmon can be many eV wide, and another zero could have counted. Its energy hasn't been tested against measurement."], "caution": "The crystal's structure or ground state is in some doubt; see the notes after the results.", "values": {"unscreened_plasma_energy_of_free_electrons_eV": 3.84, "least_unscreened_plasma_energy_over_polarisations_eV": 2.06, "polarisation_of_plasmon_and_onset": "across c", "lowest_plasmon_eV": 19.85, "interband_onset_eV": null, "reflectance_percent": {"450 nm": 40, "550 nm": 51, "633 nm": 54, "650 nm": 54}, "permittivity_at_633_nm": {"ε1": -2.5, "ε2": 17}, "interband_ε2": {"0.5 eV": 43, "0.75 eV": 35, "1 eV": 32, "1.25 eV": 23, "1.5 eV": 20, "2 eV": 16, "3 eV": 9.0, "5 eV": 7.1}, "plasmonic_quality_−ε1/ε2_at_633_nm": 0.15, "colour_CIELAB": {"L*": 76, "a*": 1, "b*": 11, "C*": 11}, "sunlight_absorbed_by_an_opaque_piece_percent": 46, "daylight_through_a_10_nm_film_percent": 34, "width_of_hyperbolic_range_eV": 0.0, "absorption_of_a_small_sphere_in_water_um2_per_um3": {"400 to 700 nm": 20, "700 to 1350 nm": 6.5}, "mean_interband_ε2_from_800_to_2500_nm": 29}, "structure": {"origin_choice": 2, "cell": {"a": 4.248, "c": 9.976}, "sites": [["Ca", "2c", 0.25, 0.25, 0.2565], ["Ir", "2a", 0.75, 0.25, 0], ["Ir", "2c", 0.25, 0.25, 0.6198], ["As", "2b", 0.75, 0.25, 0.5], ["As", "2c", 0.25, 0.25, 0.8625]], "relaxed_in": "r²SCAN", "starting_structure": "a calculated one from the Alexandria database"}, "ground_state": {"method": "r²SCAN", "program": "dft", "energy_above_hull_meV_per_atom": 70, "magnetic_order": "none"}, "notes_on_the_results": {"notes": ["The free electrons' plasma energy is 3.84 eV (4.5 across c and 2.1 along c). The plasmon is given for light polarised across c, where the crystal conducts best. That polarisation's ε₁ first rises through zero at 1.53 eV, but with an ε₂ of 15 that is too damped to count as a plasmon. The lowest zero that is sharp, or has little loss, is the plasmon at 19.85 eV.", "Up to 8 eV, the mean ε₂ of the transitions between bands has a local peak of 9.2 at 6.8 eV. For light polarised across c, the ε₂ of the transitions between bands is already over 1 at 0.3 eV, the lowest energy that is looked at, so no onset is given. A clear window, in which it stays under 1 just above the plasmon, is looked for only where the plasmon lies under 5 eV.", "At 633 nm, by axis, ε is 2.0 + 15i across c and −11 + 19i along c. Depending on the polarisation, it reflects 47% across c and 67% along c, a contrast of 20 points.", "The absorption of a small sphere of it in water has no strong, clear peak between 0.5 and 5 eV, but rises to 41 μm² per μm³ by 5 eV. The sphere's plasmon needs ε₁ near −3.5 and a small ε₂.", "From 0.3 eV, the lowest energy that is looked at, to 1.41 eV, ε₁ is negative for one polarisation and positive for another, and that is the widest of several such stretches. But to count as hyperbolic it has to be larger in size than ε₂ in both, and no such range is 0.05 eV wide. Within that stretch it comes nearest at 0.30 eV, where ε is −154 + 94i across c and 41 + 92i along c.", "The remaining notes are on the crystal's structure and ground state.", "Another structure of this formula, one built by analogy with a form of CaIr₂P₂, in space group P3_221, lies 12 meV per atom below the crystal."]}, "run_times": {"this_property": ["r²SCAN single point with independent-particle optics (10 atoms, 294 k-points, 147-point k-mesh for the optics, 159 bands, k·p interpolation between the k-points): 1.8 min on 4 vCPUs (Intel Xeon)."]}}